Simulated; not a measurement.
{"formula": "ScVGe", "space_group": "I4/mmm", "property": "altermagnetism and spin splitting", "method": {"name": "r²SCAN", "program": "dft", "known_error": "Its classing of a given order agreed with a second analysis for all 137 antiferromagnets in our tests, so it is as sure as the calculated order and structure."}, "notes": ["In the calculated order, spins are opposed in all of the V–V pairs at 2.73 Å and in none at 3.86 Å. The real crystal's pattern can be another.", "The remaining notes are on the crystal's structure and ground state.", "r²SCAN can give a metal moments that are too large, or that the real one lacks, and can choose the wrong order.", "r²SCAN's large moments on V made several metals' volumes over 5% too large in our tests."], "values": {"is_altermagnet": false, "largest_spin_moment_within_a_sphere_μB": 1.81, "best_other_order_less_best_altermagnet_meV_per_magnetic_atom": -18}, "structure": {"cell": {"a": 3.858, "c": 14.304}, "sites": [["Sc", "4e", 0, 0, 0.1692], ["V", "4c", 0, 0.5, 0], ["Ge", "4e", 0, 0, 0.3696]], "relaxed_in": "r²SCAN", "starting_structure": "a calculated one, made by putting other elements into a structure from the Materials Project or the Crystallography Open Database and relaxing it with the learned potential PET-OMat"}, "ground_state": {"method": "r²SCAN", "program": "dft", "energy_above_hull_meV_per_atom": 0, "magnetic_order": "antiferromagnetic"}, "notes_on_the_results": {"notes": ["It isn't an altermagnet, since a translation takes one spin's atoms to the other's, which makes the two spins' bands the same at every k-point. Of the orders that were searched, the best altermagnet lies 18 meV per V higher. That compares the best order of each sort on the structure and k-points of the search's rougher runs, and so leaves out what each gains by relaxing. The two oppose about the same shares of the near pairs of spins, so a list of orders by those shares may show them as one."]}}